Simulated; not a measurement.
{"formula": "CaMgAu", "space_group": "Pnma", "property": "electric field gradients and quadrupole couplings", "method": {"name": "r²SCAN", "program": "dft", "known_error": "These runs use's own PAW data, which differ from the ground state's."}, "notes": ["The gradients are for atoms at rest. Vzz is the tensor's principal value of largest size. A coupling is the size of eQVzz/h, for the isotope's tabulated quadrupole moment Q (Stone, IAEA, INDC(NDS)-0833, 2021).", "Spin–orbit coupling is left out, which can move the gradients at and beside Au. In our tests it moved some heavy elements' by next to nothing, and Bi's in Bi₂Se₃ by over half."], "caution": "Some of these results are doubtful; see the notes after them.", "values": {"sites": {"Ca": {"Vzz_1e21_V_per_m2": 1.38, "asymmetry": 0.27, "isotope": "43Ca", "quadrupole_coupling_size_MHz": 1.36, "highest_NQR_line_MHz": 0.289}, "Mg": {"Vzz_1e21_V_per_m2": -0.57, "asymmetry": 0.24, "isotope": "25Mg", "quadrupole_coupling_size_MHz": 2.75, "highest_NQR_line_MHz": 0.817}, "Au": {"Vzz_1e21_V_per_m2": -14.0, "asymmetry": 0.83, "Vzz_axis": "at 47° to its shortest bond (to Mg)", "isotope": "197Au", "quadrupole_coupling_size_MHz": 185, "highest_NQR_line_MHz": 102}}}, "structure": {"cell": {"a": 7.419, "b": 4.382, "c": 8.677}, "sites": [["Ca", "4c", 0.0348, 0.25, 0.1748], ["Mg", "4c", 0.1374, 0.25, 0.5613], ["Au", "4c", 0.2663, 0.25, 0.8737]], "relaxed_in": "r²SCAN", "starting_structure": "a calculated one from the Materials Cloud three-dimensional crystals database, as copied in the data set Massive Atomic Diversity"}, "ground_state": {"method": "r²SCAN", "program": "dft", "energy_above_hull_meV_per_atom": 0, "magnetic_order": "none"}, "notes_on_the_results": {"notes": ["By Löwdin's projections in the DFT code, Au's d orbitals hold 9.75 electrons, and dxy + dx²−y² − (dxz + dyz)/2 − dz² is −0.01, with z along the axis of Vzz. These counts move charge from anions to cations, so they compare only between sites with like neighbours, and to about 0.03 electron. A positive imbalance makes Vzz more positive, but uneven p orbitals, which aren't counted, often outweigh it.", "The gradient at Au is less sure than the known error says. Those of linear gold(I) were 11 to 38% too small, and those of square-planar gold(III) up to 1.9 mm/s off, most of all where the measured one is near zero.", "At Ca and Mg, a coarser mesh of k-points may change the gradient by up to a quarter, or by 0.04 × 10²¹ V/m² where it is small.", "Where the asymmetry is near 1, Vzz's sign and axis say little."]}, "run_times": {"this_property": ["r²SCAN single point with electric field gradients (12 atoms, 660 k-points): 66 s on 4 vCPUs (Intel Xeon).", "r²SCAN single point with electric field gradients on a coarser k-mesh as a check (12 atoms, 320 k-points): 69 s on 4 vCPUs (Intel Xeon).", "r²SCAN single point (12 atoms, 320 k-points): 9 s on 16 vCPUs (AMD EPYC).", "Together these used 11 vCPU-minutes."]}}